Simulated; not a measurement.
{"formula": "Na2S2", "space_group": "P6_3/mmc", "property": "relaxed structure and ground state", "method": {"name": "AM05", "program": "VASP 6.6.1", "in_general": "The crystal is relaxed with density functional theory in VASP, a plane-wave PAW code, using AM05, a GGA functional, with spin. DFT starts from a learned potential's guess (PET-MAD or PET-OMat) where that lies near the starting structure, and from the starting structure too where the guess goes far. A few collinear magnetic orders are tried wherever a moment survives, and the relaxation keeps the starting symmetry unless such an order lowers it. All this is at 0 K, for perfectly ordered crystals, without zero-point energy, spin–orbit coupling, a Hubbard U or long-range dispersion forces. VASP gives the energies, forces and stresses, and our own optimiser moves the atoms and the cell, with the stress corrected for the finite cutoff.", "caveats": ["This is β-Na₂S₂, one of its two hexagonal forms."]}, "notes": ["Its formula, as written here, counts as 2 formula units."], "structure": {"cell": {"a": 4.501, "c": 10.233}, "sites": [["Na", "2a", 0, 0, 0], ["Na", "2c", "1/3", "2/3", 0.25], ["S", "4f", "1/3", "2/3", 0.6448]], "relaxed_in": "AM05", "starting_structure": "a calculated one from the Materials Project", "before_relaxation": {"space_group": "P6_3/mmc", "cell": {"a": 4.452, "c": 10.176}, "sites": [["Na", "2a", 0, 0, 0], ["Na", "2c", "1/3", "2/3", 0.25], ["S", "4f", "1/3", "2/3", 0.6442]]}}, "values": {"volume_Å3_per_atom": 22.45, "density_g_per_cm3": 2.04, "band_gap_eV": 1.27, "least_direct_gap_eV": 1.27, "magnetic_order": "none"}, "notes_on_the_results": {"notes": ["Relaxed Na₂S₂ (its formula unit is taken as NaS): space group P6_3/mmc, 8 atoms in the primitive cell, 22.45 Å³ per atom, 2.04 g/cm³", "Neighbours: Na1 has 6 S at 2.99 Å [NaS₆ octahedron, angles 82 to 98°]. Na2 has 6 S at 2.81 Å. S has 1 S at 2.15 Å and 6 Na (3 at 2.81 and 3 at 2.99 Å). The shortest Na–Na distance is 3.65 Å.", "Elemental S couldn't be calculated in AM05, so there is no formation energy.", "Magnetism: no moments survive from a start with parallel spins.", "Band gap (AM05): 1.27 eV, direct, at Γ."]}, "run_times": {"this_calculation": ["VASP, AM05 single point, 2 runs (8 atoms): 17 s (147 k-points) and 60 s (32 k-points, spin-polarised, light settings) on 16 vCPUs.", "The learned potential PET-OMat, finite-difference Hessian to precondition DFT's relaxation (8 atoms): 8 s on 4 vCPUs (Intel Xeon).", "VASP, AM05 relaxation (8 atoms, 32 k-points, 3 steps): 27 s on 16 vCPUs (Intel Xeon).", "VASP, AM05 single point with band energies (8 atoms, 75 k-points, bands at 48 k-points): 33 s on 16 vCPUs (Intel Xeon).", "Together these used 37 vCPU-minutes."]}}